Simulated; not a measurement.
{"title": "Selective deposition: Ru(EtCp)₂ [bis(ethylcyclopentadienyl)ruthenium] on a layer of the inhibitor Hacac [acetylacetone (enol)] on amorphous TiO₂ with 4.1 OH per nm²", "layer": {"each_molecule_binds_by": "Hacac + OH* → C₅H₇O₂* + H₂O", "molecules_in_the_full_cell": 3, "molecules_per_nm2": 2.0, "note": "The layer is taken as given here, whether or not it would form and last at a process's temperature."}, "notation": "A star marks what is bound to the surface, and an inhibitor's group is written as its formula in square brackets.", "series": [{"series": "Selective deposition: Ru(EtCp)₂ [bis(ethylcyclopentadienyl)ruthenium] on a layer of Hacac [acetylacetone (enol)] on each surface", "what_changes": "the surface"}, {"series": "Selective deposition: each precursor on a layer of Hacac [acetylacetone (enol)] on amorphous TiO₂ with 4.1 OH per nm²", "what_changes": "the precursor"}, {"series": "Selective deposition: Ru(EtCp)₂ [bis(ethylcyclopentadienyl)ruthenium] on a layer of each inhibitor on amorphous TiO₂ with 4.1 OH per nm²", "what_changes": "the inhibitor"}], "method": {"slab": "The slab is a free film of fixed area, which a learned potential quenched from the melt and r²SCAN+rVV10 relaxed. Its lower part is held, and its back is bare. r²SCAN+rVV10 chose the places of three split water molecules on top, and found none of the potential's annealed forms lower. Learned potentials proposed the layer's packing. For this record DFT relaxed all but the 47 held atoms of the slab's 153 (Ti₃₆C₁₅H₂₄O₇₈), in a periodic cell of 13.00 by 13.00 Å at 120° (1.46 nm²) that is 32.5 Å high. Those atoms and that height are the full layer's.", "dft": "Plane-wave PAW DFT, with a cutoff of 540 eV (around which the plane waves fade out), the Γ point alone, Gaussian smearing of 0.01 eV and a dipole correction. Each gas is one molecule in a box, at the same cutoff. Structures were converged on r²SCAN+rVV10's own forces, to 0.05 eV/Å, or at worst 0.1, unless a doubt says otherwise, by our optimiser, in which a learned potential only chooses the next point. Each energy is then a single point with a search for lower electronic states, magnetic ones included. The values in HSE06-D3(BJ), optB88-vdW, rev-vdW-DF2 and ωB97M-V are such single points on r²SCAN+rVV10's structures, and not those methods' own minima or saddles.", "search": "The structures were proposed by the potential PET-MAD (PET-MAD-S 1.6, learned from r²SCAN without spin), with D3(BJ) added. For binding, the whole precursor was dropped on the layer from up to 30 starts, and the lowest were briefly annealed with the layer. A reaction's own start counts as bound too, unless the potential's way in to it has a hump that would hinder it. A lower start behind such a hump is noted, or listed as a reaction if it binds by over 1.8 eV. Each search's energies count from the lowest, in DFT, of a few forms of the layer alone, among them any lower one that it had itself made. These reactions were searched, unless a note says otherwise: the sort that is fastest on the clean face and up to two others, at the roomiest places that the layer leaves, and the likeliest of a few sorts of attack on the inhibitor. For each, the precursor was lowered into the layer from up to 30 starts, held with its bonds half made, and annealed. The lowest structures were climbed to saddles, or scanned along those bonds. Where the top was low, the precursor was also drawn back out by stages, to look for a higher point on its way in. DFT then converged the best path's top and its products, but didn't follow the path between them. A saddle has a negative curvature in DFT along the reacting bonds, and may have soft unstable motions besides. Where none was reached, the top is a structure that springs held, without the springs' energy, which can lie above or below the true saddle. Where the way in has a top too, the values are for the one whose free energy at 500 K is estimated to be higher, and each rate takes whichever is higher by its own method and temperature. A second learned potential also annealed some of the best structures, and its structure is used where DFT found that clearly lower. A lower pose or path, or another reaction altogether, may exist.", "warnings": "The optimiser's points go through the program's interface for dynamics, which can warn of a trajectory's energy whenever the search jumps to an unrelated structure. A real change of electronic state at a given structure shows against its single point, and is then listed as a doubt.", "states": "All of these are r²SCAN+rVV10's, unless a key names another method. An atom's number is its place in the cell, and a bonded neighbour is any atom within about 1.3 times the sum of the covalent radii, which at a saddle can be a mere contact. Energies count from the surface before the step, with any arriving gas far away. A slab's gap and edges are those of the whole thin slab at its k-points, surface states and underside included, so they aren't the material's own. The dipole is the whole cell's, and is positive where its positive end is on top. The room above a site is the mean distance to the inhibitors' nearest heavy atom from points 1.5, 3 and 4.5 Å above it, each counted up to 6 Å. Positions are those of the precursor and the atoms that hold it, with the vacuum along +z.", "rates": "Rates are by transition-state theory, from each named method's energies on r²SCAN+rVV10's structures, with a value for each temperature. The spread is the range of the methods' logarithms. rev-vdW-DF2 and optB88-vdW are close kin, so their agreement shows little. Gases are ideal, with their translation, rigid rotation, symmetry number and spin. Estimated vibrations come from a rule of ours, which turns a gas's rigid motions into soft vibrations and is fitted to calculated ones, so their prefactors are only typical ones. On 919 calculated states, most of them outside that fit, it misses the free energy's thermal part by 12% on average (about 13-fold in a rate at 280 °C), and by far more with bulky ligands, so it's shifted to match a like calculated state where there is one. For a bulky precursor that is bonded or reacting on an insulator's layer, that shift instead comes from fits of ours to how tightly its structure is held, made on about 4,000 calculated states. With each face left out in turn, they miss those states' thermal part by 5% on average (about threefold in a rate at 250 °C). They're less sure in the most crowded states, and at a top that is no saddle. Every site is taken to cover 0.2 nm², to match the calculated one, to ignore its neighbours and to trap each molecule that strikes it while it's empty. Desorption follows from that by detailed balance. “At once” marks a constant over kT/h, about 10¹³ s⁻¹, where this theory fails and no spread is given. A reaction's rate is how fast an unreacted site is converted for good, if that were its only reaction. A product can fall back until its by-product leaves, or until a further step uses it up, which is assumed to take a second. Only the time that a site spends unreacted is counted, so a rate can exceed that step's. The rate includes the wait for a molecule, so it can't exceed the collisions, and methods that all reach that limit may still differ on the barrier. Tunnelling, other conformers and a weakly bound molecule's free gliding are left out, so the spread isn't the whole error. These are single steps on an ideal face, and not rates of growth."}, "known_errors": ["This method's transition states missed our check against measurements: r²SCAN+rVV10 put 18 of 19, mostly of small molecules on silicon and metals, lower against the gas than experiments do, and was off by 0.38 eV on average (76% of their mean size, or 3.7 decades in a rate at 250 °C), and rev-vdW-DF2 by 0.30 eV (59%). A second check judged r²SCAN+rVV10's mean errors by pass marks that we fixed beforehand. Its measurements are mostly of small molecules, and its desorptions mostly of weakly bound ones, near 200 K. The 55 free-energy barriers to desorption from metals were 22% off, mostly too high, which passes, but is no better than guessing one value for all (rev-vdW-DF2 was 30% off, mostly too low, and misses). Without Au and Ag r²SCAN+rVV10's error is 32%, which would miss. The 31 on bare oxides and graphite were 18% off, which passes (rev-vdW-DF2 was 29% off, and misses). The 20 prefactors of desorption were 1.5 decades off, mostly too high, which only just passes, but is no better than guessing one value for all. The 16 free-energy barriers to a first reaction on metals were 26% off, mostly too low, which misses (rev-vdW-DF2 was 26% off, mostly too low, and misses). The 14 free-energy barriers to a layer's decomposition on metals were 51% off, mostly too high, which misses, and is no better than guessing one value for all (rev-vdW-DF2 was 50% off, and misses). The worst was four times too high, in a perfect layer that left its fragments no free site, and 3 more layers gave no value. The 10 chances that a precursor reacts at a collision were 4.2 decades off, too high in 8, which misses, and is no better than guessing one value for all (rev-vdW-DF2 was 4.0 decades off, too high in 8, and misses). About half of those references are our estimates from the dose that saturates a face, whereas the calculation is for its best site. The 12 chances that H₂ or CH₄ reacts at a collision with a metal were 1.6 decades off, too high in 12, which passes (rev-vdW-DF2 was 1.0 decades off, too high in 10, and passes). The 43 full layers' densities were 27% off, which misses. On metals the outcome was right for 42 of 43 molecules that react on heating, and 18 of 27 that leave whole, which misses. Another 5 of its slowest cases hadn't ended. No rate was checked for a precursor of Mo, Ru or Hf, on a native oxide, or for any precursor on a layer.", "The layer is one packing in a small periodic cell, on an ideal slab, and a missing molecule repeats in every cell. A real layer has a range of gaps, and boundaries and dirt, and can spread aside to make room. A co-reactant can also change it, as by hydrolysing a silane's remaining ligands. So these numbers don't say whether a real film grows. No barrier in a layer has been checked against a measurement.", "Forty cases on layers were searched again, from another seed and with twice the effort. In r²SCAN+rVV10, 76 bound states moved by 0.06 eV on average (5% of the binding), and three were lower by 0.2 to 0.9 eV. 126 reactions' tops moved by 0.15 eV (13% of their mean distance from the gas's level): 12 were lower by 0.2 to 1.3 eV, and 14 higher by 0.2 to 1.0. So the fastest rate at 250 °C moved over a hundredfold on 17 of 75 faces. Both searches share their potentials and their rules for sites, and can miss the same path.", "Outside the rates, energies are electronic ones, extrapolated to no smearing, with no zero-point, thermal or entropy terms and no spin–orbit coupling. They hold for this slab and coverage, and the slab's size wasn't varied for this case.", "These are calculated steps on ideal slabs, and no forecast of whether or where a film grows, even where the methods agree. A rule that we built on such steps called 22 of 50 published cases of selective deposition rightly (44%), where always saying “no selectivity” gets 25."], "on_the_full_layer": {"the_layer_alone": {"room_above_the_roomiest_site_Å": 4.0, "gap_eV": {"r²SCAN+rVV10": 2.65, "HSE06-D3(BJ)": 3.6}, "band_edges_from_the_vacuum_eV": {"r²SCAN+rVV10": {"highest_filled": -5.47, "lowest_empty": -2.82}, "HSE06-D3(BJ)": {"highest_filled": -5.94, "lowest_empty": -2.34}}, "dipole_e_Å": 1.79}, "binding": {"value": {"quantity": "adsorption energy of the whole precursor, which is negative where it binds", "eV": {"r²SCAN+rVV10": -1.12, "HSE06-D3(BJ)": -1.28, "optB88-vdW": -1.43, "rev-vdW-DF2": -0.96}, "agreement": "The slab's 4 methods with dispersion agree on the sign, and span 0.47 eV, or 42% of r²SCAN+rVV10's value."}, "held_by": "no bond or hydrogen bond, going by distances", "shortest_distances_Å": {"its C to the face's H": 2.21}, "height_of_its_Ru_above_the_undisturbed_layer's_highest_heavy_atom_Å": -0.5, "bader_charge_of_the_bound_molecule_e": 0.03, "changes_among_the_surface's_own_bonds": "Ti28–O81 formed"}, "reactions": [{"sort": "exchange of its EtCp with the face's O–H", "equation": "O–H* + Ru(EtCp)₂ → O–Ru(EtCp)* + EtCpH"}, {"sort": "an attack at the O that anchors the inhibitor, with a ligand going to the face's Ti", "equation": "[C₅H₇O₂]* + Ru(EtCp)₂ → EtCp* + [C₅H₇O₂]Ru(EtCp)*", "outcome": "Its products didn't keep their bonds as DFT relaxed them."}], "not_searched": ["The clean face's reaction Ru(EtCp)₂ → Ru(EtCp)* + EtCp* wasn't searched here."], "rates": {"celsius": [150, 250, 350], "gas_pressure_Pa": 10, "log10_collisions_with_a_site_per_second": [4.2, 4.1, 4.1], "the_whole_molecule": {"vibrations": "estimated", "entropy_of_adsorption_J_per_mol_K_at_250_C_and_1_bar": -198, "desorption": {"log10_prefactor_per_second_at_250_C": 18.2, "arrhenius_activation_energy_eV_at_250_C": {"r²SCAN+rVV10": 1.01, "rev-vdW-DF2": 0.85, "optB88-vdW": 1.31, "HSE06-D3(BJ)": 1.17}, "log10_rate_constant_per_second": {"r²SCAN+rVV10": [6.2, 8.5, 10.1], "rev-vdW-DF2": [8.1, 10.1, 11.4], "optB88-vdW": [2.6, 5.6, 7.6], "HSE06-D3(BJ)": [4.3, 7.0, 8.8], "spread": [5.5, 4.5, 3.8]}}, "log10_share_of_sites_taken_if_it_did_not_react": {"r²SCAN+rVV10": [-2.0, -4.4, -6.0], "rev-vdW-DF2": [-4.0, -6.0, -7.3], "optB88-vdW": [0.0, -1.5, -3.5], "HSE06-D3(BJ)": [-0.3, -2.8, -4.7], "spread": [4.0, 4.5, 3.8]}}, "reactions": [{"equation": "O–H* + Ru(EtCp)₂ → O–Ru(EtCp)* + EtCpH"}]}}, "on_the_layer_with_one_molecule_missing": {"the_layer_alone": {"room_above_the_roomiest_site_Å": 5.0, "gap_eV": {"r²SCAN+rVV10": 2.67, "HSE06-D3(BJ)": 3.62}, "band_edges_from_the_vacuum_eV": {"r²SCAN+rVV10": {"highest_filled": -5.93, "lowest_empty": -3.26}, "HSE06-D3(BJ)": {"highest_filled": -6.41, "lowest_empty": -2.78}}, "dipole_e_Å": 1.41}, "binding": {"value": {"quantity": "adsorption energy of the whole precursor, which is negative where it binds", "eV": {"r²SCAN+rVV10": -0.98, "HSE06-D3(BJ)": -1.16, "optB88-vdW": -1.22, "rev-vdW-DF2": -0.86, "ωB97M-V": -1.09}, "agreement": "The slab's 5 methods with dispersion agree on the sign, and span 0.36 eV, or 37% of r²SCAN+rVV10's value."}, "held_by": "no bond or hydrogen bond, going by distances", "shortest_distances_Å": {"its C to the face's H": 2.37}, "height_of_its_Ru_above_the_undisturbed_layer's_highest_heavy_atom_Å": -0.1, "bader_charge_of_the_bound_molecule_e": 0.03}, "reactions": [{"sort": "exchange of its EtCp with the face's O–H", "equation": "O–H* + Ru(EtCp)₂ → O–Ru(EtCp)* + EtCpH", "outcome": "DFT converged a saddle, which in the learned potential leads from the whole precursor to the products. On the way in between the inhibitors, the potential found no hump that lay above both its own top of the reaction and a level 1.1 eV under the gas.", "values": [{"quantity": "energy of the saddle, from the layer and the gas apart", "eV": {"r²SCAN+rVV10": 1.46, "HSE06-D3(BJ)": 1.4, "optB88-vdW": 1.05, "rev-vdW-DF2": 1.48, "ωB97M-V": 1.82}, "agreement": "The slab's 5 methods with dispersion agree on the sign, and span 0.77 eV, or 53% of r²SCAN+rVV10's value."}, {"quantity": "barrier, from the bound precursor to the saddle", "eV": {"r²SCAN+rVV10": 2.43, "HSE06-D3(BJ)": 2.56, "optB88-vdW": 2.26, "rev-vdW-DF2": 2.34, "ωB97M-V": 2.91}, "agreement": "The slab's 5 methods with dispersion span 0.65 eV, or 27% of r²SCAN+rVV10's value."}, {"quantity": "that top less the same reaction's on the clean face, each from its own reactants apart, in its own cell and at its own best site, which needn't be the same one", "eV": {"r²SCAN+rVV10": 1.05, "HSE06-D3(BJ)": 1.06, "optB88-vdW": 1.02, "rev-vdW-DF2": 1.02}, "agreement": "The slab's 4 methods with dispersion agree on the sign, and span 0.04 eV, or 4% of r²SCAN+rVV10's value."}, {"quantity": "reaction energy with all the products on the surface, from the layer and the gas apart", "eV": {"r²SCAN+rVV10": 0.25, "HSE06-D3(BJ)": 0.27, "optB88-vdW": -0.22, "rev-vdW-DF2": 0.25, "ωB97M-V": 0.52}, "agreement": "The slab's 5 methods with dispersion disagree on the sign, and span 0.74 eV, or 296% of r²SCAN+rVV10's value."}, {"quantity": "reaction energy with its last product in the gas, from the layer and the gas apart", "eV": {"r²SCAN+rVV10": 1.27, "HSE06-D3(BJ)": 1.29, "optB88-vdW": 1.01, "rev-vdW-DF2": 1.27, "ωB97M-V": 1.5}, "agreement": "The slab's 5 methods with dispersion agree on the sign, and span 0.49 eV, or 39% of r²SCAN+rVV10's value."}], "states": [{"state": "the reaction's top", "energy_eV": 1.46, "lengths_Å": {"H109–C159": 1.36, "Ru142–O110": 2.14, "O81–H109": 1.23, "H111–O81": 1.6, "Ru142–C159": 3.43, "Ru142–C160": 3.04, "Ru142–C163": 2.31, "Ru142–C164": 2.33, "Ru142–C165": 3.04, "O110–H111": 0.99}, "height_of_its_Ru_above_the_undisturbed_layer's_highest_heavy_atom_Å": -0.9, "bonded_neighbours_Å": {"O81": "H109 1.23, Ti73 1.73", "H109": "O81 1.23, C159 1.36", "O110": "H111 0.99, Ti49 2.06, Ti28 2.11, Ru142 2.14", "H111": "O110 0.99", "Ru142": "C149 2.09, C144 2.11, C143 2.11, C148 2.14, C147 2.15, C163 2.31, C164 2.33, O110 2.14", "C159": "H166 1.09, H109 1.36, C165 1.44, C160 1.45"}, "bader_charges_e": {"O81": -1.08, "H109": 0.46, "O110": -1.28, "H111": 0.64, "Ru142": 0.77, "C159": -0.2}, "gap_eV": {"r²SCAN+rVV10": 1.42, "HSE06-D3(BJ)": 2.38}, "dipole_e_Å": 1.82}, {"state": "the products on the surface", "energy_eV": 0.25, "lengths_Å": {"H109–C159": 1.08, "Ru142–O110": 2.13, "O81–H109": 2.3, "H111–O81": 0.99, "Ru142–C159": 2.81, "Ru142–C160": 2.37, "Ru142–C163": 2.18, "Ru142–C164": 2.15, "Ru142–C165": 2.27, "O110–H111": 1.68}, "height_of_its_Ru_above_the_undisturbed_layer's_highest_heavy_atom_Å": -0.8, "bonded_neighbours_Å": {"O81": "H111 0.99, Ti73 1.77", "H109": "C159 1.08", "O110": "Ti49 1.96, Ti28 2.01, Ru142 2.13", "H111": "O81 0.99", "Ru142": "O110 2.13, 9 C at 2.15 to 2.37", "C159": "H109 1.08, H166 1.10, C165 1.51, C160 1.51"}, "bader_charges_e": {"O81": -1.14, "H109": 0.08, "O110": -1.19, "H111": 0.63, "Ru142": 0.86, "C159": 0.06}, "gap_eV": {"r²SCAN+rVV10": 2.15, "HSE06-D3(BJ)": 3.15}, "dipole_e_Å": 2.22}, {"state": "the surface without what leaves", "energy_eV": 1.27, "lengths_Å": {"Ru142–O110": 2.11, "H111–O81": 0.99, "O110–H111": 2.44}, "height_of_its_Ru_above_the_undisturbed_layer's_highest_heavy_atom_Å": -2.0, "bonded_neighbours_Å": {"O81": "H111 0.99, Ti73 1.86, Ru142 2.20", "O110": "Ti49 1.91, Ti28 1.93, Ru142 2.11", "H111": "O81 0.99", "Ru142": "C143 2.10, C148 2.11, C144 2.11, C149 2.11, C147 2.13, O110 2.11, O38 2.19, O81 2.20"}, "bader_charges_e": {"O81": -1.17, "O110": -1.17, "H111": 0.62, "Ru142": 0.96}, "gap_eV": {"r²SCAN+rVV10": 1.23, "HSE06-D3(BJ)": 2.25}, "dipole_e_Å": 1.53}], "positions_Å": {"the reaction's top": "Ti28 2.72 10.05 15.58; Ti49 2.53 13.20 15.78; Ti73 5.48 10.84 13.93; O81 5.73 11.19 15.60; H109 6.06 11.42 16.76; O110 3.49 11.65 16.71; H111 4.44 11.64 16.43; Ru142 3.03 11.35 18.78; C143 2.02 11.08 20.62; C144 1.46 12.20 19.91; C145 1.31 13.59 20.41; C146 0.04 13.71 21.26; C147 0.92 11.70 18.67; C148 1.17 10.30 18.59; C149 1.87 9.92 19.79; H150 2.49 11.12 21.59; H151 2.18 13.87 21.01; H152 1.27 14.28 19.56; H153 -0.84 13.46 20.67; H154 -0.09 14.73 21.65; H155 0.07 13.03 22.11; H156 0.43 12.31 17.92; H157 0.90 9.65 17.78; H158 2.24 8.93 20.01; C159 6.36 11.69 18.06; C160 5.68 12.83 18.63; C161 5.84 14.23 18.16; C162 4.64 15.14 18.44; C163 4.88 12.39 19.69; C164 5.07 10.95 19.83; C165 5.96 10.54 18.84; H166 7.39 11.79 17.71; H167 6.73 14.65 18.64; H168 6.05 14.23 17.09; H169 4.52 15.32 19.52; H170 3.72 14.70 18.08; H171 4.76 16.11 17.95; H172 4.41 13.04 20.42; H173 4.74 10.34 20.66; H174 6.28 9.52 18.66"}}, {"sort": "an attack at the O that anchors the inhibitor, with a ligand going to the face's Ti", "equation": "[C₅H₇O₂]* + Ru(EtCp)₂ → EtCp* + [C₅H₇O₂]Ru(EtCp)*", "outcome": "Its products didn't keep their bonds as DFT relaxed them."}], "not_searched": ["The clean face's reaction Ru(EtCp)₂ → Ru(EtCp)* + EtCp* wasn't searched here."], "rates": {"celsius": [150, 250, 350], "gas_pressure_Pa": 10, "log10_collisions_with_a_site_per_second": [4.2, 4.1, 4.1], "the_whole_molecule": {"vibrations": "estimated", "entropy_of_adsorption_J_per_mol_K_at_250_C_and_1_bar": -198, "desorption": {"log10_prefactor_per_second_at_250_C": 18.2, "arrhenius_activation_energy_eV_at_250_C": {"r²SCAN+rVV10": 0.86, "rev-vdW-DF2": 0.75, "optB88-vdW": 1.1, "HSE06-D3(BJ)": 1.05, "ωB97M-V": 0.98}, "log10_rate_constant_per_second": {"r²SCAN+rVV10": [7.9, 9.9, 11.2], "rev-vdW-DF2": [9.3, 11.0, 12.2], "optB88-vdW": [5.1, 7.6, 9.3], "HSE06-D3(BJ)": [5.7, 8.1, 9.8], "ωB97M-V": [6.5, 8.8, 10.3], "spread": [4.2, 3.4, 2.9]}}, "log10_share_of_sites_taken_if_it_did_not_react": {"r²SCAN+rVV10": [-3.7, -5.8, -7.1], "rev-vdW-DF2": [-5.1, -6.9, -8.1], "optB88-vdW": [-1.0, -3.5, -5.2], "HSE06-D3(BJ)": [-1.6, -4.0, -5.7], "ωB97M-V": [-2.3, -4.7, -6.2], "spread": [4.1, 3.4, 2.9]}}, "reactions": [{"equation": "O–H* + Ru(EtCp)₂ → O–Ru(EtCp)* + EtCpH", "vibrations": "estimated", "over_its_transition_state_from_the_bound_molecule": {"log10_prefactor_per_second_at_250_C": 13.0, "arrhenius_activation_energy_eV_at_250_C": {"r²SCAN+rVV10": 2.3, "rev-vdW-DF2": 2.21, "optB88-vdW": 2.14, "HSE06-D3(BJ)": 2.43, "ωB97M-V": 2.78}, "log10_rate_constant_per_second": {"r²SCAN+rVV10": [-14.5, -9.2, -5.7], "rev-vdW-DF2": [-13.3, -8.3, -4.9], "optB88-vdW": [-12.4, -7.6, -4.3], "HSE06-D3(BJ)": [-16.0, -10.4, -6.7], "ωB97M-V": [-20.2, -13.8, -9.5], "spread": [7.8, 6.2, 5.2]}}, "log10_reverse_rate_constant_per_second": {"r²SCAN+rVV10": [0.5, 2.9, 4.6], "rev-vdW-DF2": [0.3, 2.8, 4.5], "optB88-vdW": [-0.2, 2.4, 4.2], "HSE06-D3(BJ)": [1.5, 3.7, 5.3], "ωB97M-V": [-0.6, 2.1, 3.9], "spread": [2.1, 1.6, 1.4]}, "desorption_of_its_by_product": {"log10_prefactor_per_second_at_250_C": 18.8, "arrhenius_activation_energy_eV_at_250_C": {"r²SCAN+rVV10": 0.9, "rev-vdW-DF2": 0.89, "optB88-vdW": 1.1, "HSE06-D3(BJ)": 0.89, "ωB97M-V": 0.86}, "log10_rate_constant_per_second": {"r²SCAN+rVV10": [8.0, 10.1, 11.5], "rev-vdW-DF2": [8.1, 10.2, 11.5], "optB88-vdW": [5.6, 8.2, 9.8], "HSE06-D3(BJ)": [8.1, 10.2, 11.6], "ωB97M-V": [8.5, 10.5, 11.8], "spread": [2.9, 2.3, 2.0]}}, "log10_chance_that_a_colliding_molecule_reacts_before_it_leaves": {"r²SCAN+rVV10": [-22.4, -19.1, -16.9], "rev-vdW-DF2": [-22.6, -19.3, -17.1], "optB88-vdW": [-17.5, -15.2, -13.6], "HSE06-D3(BJ)": [-21.7, -18.6, -16.4], "ωB97M-V": [-26.7, -22.6, -19.8], "spread": [9.2, 7.4, 6.2]}, "log10_rate_per_site_per_second": {"r²SCAN+rVV10": [-18.2, -15.0, -12.8], "rev-vdW-DF2": [-18.4, -15.2, -13.0], "optB88-vdW": [-13.4, -11.1, -9.5], "HSE06-D3(BJ)": [-17.5, -14.5, -12.3], "ωB97M-V": [-22.5, -18.5, -15.7], "spread": [9.1, 7.4, 6.2]}}]}}, "notes_on_the_results": {"doubts": ["This is one patch of 1.5 nm² of one glass, whose sites differ from each other and from other patches'. It has a hollow about 5 Å deep. In r²SCAN+rVV10 its three water molecules gain 1.35, 1.05 and 0.44 eV in turn, so the last is too weakly bound to stay even in moist air, and the second would probably desorb in a hot, dry reactor."]}, "run_times": ["annealing of the layer with the learned potential PET-MAD and D3(BJ), 2 runs (141 to 153 atoms): 340 to 415 s each on 16 vCPUs (AMD EPYC).", "search for the precursor's poses on the layer with the learned potential PET-MAD and D3(BJ), 2 runs (174 to 186 atoms): 840 to 1,009 s each on 16 vCPUs (AMD EPYC).", "search for the precursor's reaction in the layer with the learned potential PET-MAD and D3(BJ), 4 runs (174 to 186 atoms): 2,895 to 4,793 s each on 16 vCPUs (AMD EPYC).", "r²SCAN+rVV10 relaxation of a molecule in the DFT code, with the learned potential PET-MAD choosing the steps, 2 runs (33 atoms): 48 to 336 s each on 16 vCPUs (AMD EPYC).", "r²SCAN+rVV10 single point of a molecule in the DFT code, with a search for lower electronic states (33 atoms): 36 s on 16 vCPUs (AMD EPYC).", "r²SCAN+rVV10 relaxation, with the learned potential PET-MAD choosing the steps, 16 runs (141 to 186 atoms): 33 to 513 s each on 16 vCPUs (AMD EPYC, Intel Xeon).", "anneals by molecular dynamics, and relaxations with a learned potential, and not DFT, 4 runs (174 to 186 atoms): 62 to 180 s each on one shared H100.", "r²SCAN+rVV10 single point, with a search for lower electronic states, 10 runs (141 to 186 atoms): 121 to 772 s each on 16 vCPUs (AMD EPYC, Intel Xeon).", "r²SCAN+rVV10 search for a saddle in the DFT code, with the learned potential PET-MAD choosing the steps, 3 runs (174 to 186 atoms): 129 to 5,921 s each on 16 vCPUs (AMD EPYC, Intel Xeon).", "r²SCAN+rVV10 relaxation of a molecule in the DFT code, with the learned potential PET-MAD choosing the steps (17 atoms): 26 s on 8 vCPUs (AMD EPYC).", "r²SCAN+rVV10 single point of a molecule in the DFT code, with a search for lower electronic states (17 atoms): 52 s on 8 vCPUs (AMD EPYC).", "rev-vdW-DF2 single point, with a search for lower electronic states, 2 runs (141 to 153 atoms): 65 to 96 s each on 16 vCPUs (AMD EPYC, Intel Xeon).", "optB88-vdW single point, with a search for lower electronic states, 2 runs (141 to 153 atoms): 66 to 88 s each on 16 vCPUs (AMD EPYC).", "HSE06-D3(BJ) single point, with a search for lower electronic states (153 atoms): 750 s on 16 vCPUs (AMD EPYC).", "rev-vdW-DF2 single point of a molecule in the DFT code, with a search for lower electronic states (33 atoms): 32 s on 16 vCPUs (AMD EPYC).", "optB88-vdW single point of a molecule in the DFT code, with a search for lower electronic states (33 atoms): 22 s on 16 vCPUs (AMD EPYC).", "HSE06-D3(BJ) single point of a molecule in the DFT code, with a search for lower electronic states (33 atoms): 10 s on one H200.", "rev-vdW-DF2 single point of a molecule in the DFT code, with a search for lower electronic states (17 atoms): 24 s on 8 vCPUs (AMD EPYC).", "optB88-vdW single point of a molecule in the DFT code, with a search for lower electronic states (17 atoms): 18 s on 8 vCPUs (AMD EPYC).", "HSE06-D3(BJ) single point of a molecule in the DFT code, with a search for lower electronic states (17 atoms): 34 s on 8 vCPUs (AMD EPYC).", "rev-vdW-DF2 single points on 4 structures in the DFT code, with a search for lower electronic states, 2 runs (174 to 186 atoms): 272 to 294 s each on 16 vCPUs (AMD EPYC).", "optB88-vdW single points on 4 structures in the DFT code, with a search for lower electronic states, 2 runs (174 to 186 atoms): 296 to 1,048 s each on 16 vCPUs (AMD EPYC, Intel Xeon).", "HSE06-D3(BJ) single points on 4 structures in the DFT code, with a search for lower electronic states (186 atoms): 2,624 s on 16 vCPUs (AMD EPYC).", "HSE06-D3(BJ) single point, with a search for lower electronic states (141 atoms): 22 s on one H100.", "ωB97M-V single point, with a search for lower electronic states (141 atoms): 49 s on one H100.", "ωB97M-V single point of a molecule in the DFT code, with a search for lower electronic states (33 atoms): 20 s on one H200.", "ωB97M-V single point of a molecule in the DFT code, with a search for lower electronic states (17 atoms): 67 s on 8 vCPUs (AMD EPYC).", "HSE06-D3(BJ) single points on 4 structures in the DFT code, with a search for lower electronic states (174 atoms): 109 s on one H100.", "ωB97M-V single points on 4 structures in the DFT code, with a search for lower electronic states (174 atoms): 353 s on one H100."]}